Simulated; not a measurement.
{"material": "amorphous Zr₀.₉Sc₀.₁O₁.₉₅ on InAs", "family": "amorphous insulators on silicon, germanium and other cubic channels", "design": {"channel": "InAs", "host": "Zr", "guest": "Sc", "share": 0.1, "nitrogen": 0}, "what": "one cell of amorphous Zr₀.₉Sc₀.₁O₁.₉₅", "formula": "Sc4Zr31O68", "method": "Quenched from the melt with the learned potential PET-MAD, which also gave the vibrations, and relaxed with its cell in r²SCAN (our DFT code). The gap with vibrations is from one snapshot, so its difference from the gap at rest is noisy. A gap is at Γ. It passes over one filled level for every 20 anions, and up to as many empty ones that are spread over fewer than ten atoms. The optical permittivity is from r²SCAN in VASP.", "check_against_measurements": {"summary": "This method failed its check, against internal photoemission from one group on 12 channels and photoemission from seven groups on silicon. Between channels, a change in the insulator's conduction edge over the channel's valence edge was 0.68 eV off (root mean square), where 0.5 was allowed and predicting no change gives 0.70. A change of insulator was 0.69 eV off for electrons, against 0.64, and 0.87 for holes, against 0.92. Without silica, both were about twice as far off as predicting no change. Against internal photoemission, the conduction edges of insulators other than silica lay 0.5 eV too low on silicon, on average, and 0.5 eV too high on germanium. Barriers for holes were 0.7 eV too high on average, and Al₂O₃'s and HfO₂'s on silicon 0.9 to 2.3 eV too high. Nine of the alloy channels weren't compared, SiGe among them. The channel's gap, which the barrier for electrons subtracts, is unchecked, as are the density, the permittivity and the bonds.", "properties": {}}, "caveats": ["By our own rule, a cell is partly crystallised if its cations' strongest Bragg peak is over half a perfect crystal's. Glassy ones have 0.15 to 0.4 of it, and some lie between.", "The hybrid's gaps of these glasses can miss those of real films by about 2 eV either way. Silica's is 9.9 eV against a measured 8.9 (Afanas'ev and Stesmans, 2000)."], "quench_ps": 13.8, "partly_crystallised": false, "density_g_cm3": 5.029, "optical_permittivity_zz": 4.496, "gap_ev": {"r2scan": 4.108, "hse06": 5.179, "dielectric_dependent_pbe0": 5.684, "dielectric_dependent_pbe0_with_vibrations": 5.179}, "cations": {"Sc": {"anions_around": 6.25, "median_bond_angstrom": 2.135}, "Zr": {"anions_around": 6.452, "median_bond_angstrom": 2.118}}, "largest_force_left_ev_angstrom": 0.056, "structure_from_learned_potential": {"lattice_angstrom": [[11.104, 0.0, 0.0], [0.0, 11.104, 0.0], [0.0, 0.0, 11.104]], "sites_fractional": [["Sc", 0.6838, 0.1105, 0.0275], ["Zr", 0.7971, 0.6624, 0.684], ["O", 0.204, 0.7314, 0.3937], ["O", 0.1416, 0.2234, 0.2529], ["O", 0.6054, 0.4547, 0.0083], ["O", 0.955, 0.615, 0.7834], ["O", 0.0273, 0.2608, 0.0058], ["Zr", 0.0152, 0.1241, 0.1395], ["O", 0.8903, 0.514, 0.0921], ["O", 0.4454, 0.4973, 0.2432], ["Sc", 0.8503, 0.6856, 0.1498], ["O", 0.1582, 0.4753, 0.2493], ["Zr", 0.6321, 0.3384, 0.816], ["O", 0.9582, 0.0851, 0.3181], ["Zr", 0.8764, 0.3123, 0.5645], ["Zr", 0.6027, 0.834, 0.1006], ["Zr", 0.1384, 0.0568, 0.3735], ["O", 0.4358, 0.6096, 0.6381], ["O", 0.5473, 0.7005, 0.9816], ["O", 0.909, 0.3076, 0.1957], ["Zr", 0.7529, 0.3851, 0.1162], ["O", 0.931, 0.7025, 0.3006], ["Zr", 0.913, 0.2131, 0.8539], ["O", 0.6394, 0.9987, 0.2119], ["O", 0.5678, 0.1634, 0.3921], ["Zr", 0.4756, 0.0315, 0.2974], ["O", 0.196, 0.5986, 0.7486], ["O", 0.527, 0.9425, 0.4649], ["O", 0.6613, 0.2353, 0.1803], ["O", 0.4269, 0.1768, 0.1867], ["O", 0.3591, 0.3828, 0.0256], ["Sc", 0.6323, 0.1018, 0.5607], ["O", 0.4612, 0.4197, 0.7759], ["Zr", 0.8893, 0.9841, 0.5596], ["O", 0.5977, 0.765, 0.7178], ["Zr", 0.0931, 0.6803, 0.8954], ["Zr", 0.3806, 0.1995, 0.0024], ["O", 0.3702, 0.5826, 0.9077], ["O", 0.1267, 0.4996, 0.9642], ["O", 0.0395, 0.9967, 0.0074], ["O", 0.0563, 0.1108, 0.8086], ["Zr", 0.8978, 0.8896, 0.9415], ["Zr", 0.0455, 0.4974, 0.6688], ["O", 0.0224, 0.3316, 0.7495], ["O", 0.6732, 0.4429, 0.2686], ["O", 0.6782, 0.5301, 0.7744], ["Zr", 0.524, 0.7794, 0.5468], ["O", 0.6568, 0.6856, 0.2135], ["O", 0.5798, 0.2669, 0.6481], ["O", 0.2653, 0.2425, 0.8603], ["O", 0.3188, 0.0199, 0.4034], ["O", 0.8094, 0.0511, 0.8913], ["Zr", 0.2939, 0.6039, 0.3016], ["O", 0.8651, 0.5026, 0.6064], ["Zr", 0.7743, 0.1241, 0.2971], ["Zr", 0.2669, 0.6574, 0.577], ["O", 0.2282, 0.0197, 0.7006], ["O", 0.958, 0.1491, 0.5998], ["O", 0.5454, 0.428, 0.4593], ["Zr", 0.3675, 0.0137, 0.5863], ["O", 0.0392, 0.3877, 0.5042], ["O", 0.6717, 0.6685, 0.5096], ["Zr", 0.2744, 0.4322, 0.8577], ["O", 0.5417, 0.2049, 0.9249], ["O", 0.7772, 0.2504, 0.438], ["O", 0.3451, 0.823, 0.5958], ["O", 0.0815, 0.6372, 0.5572], ["O", 0.752, 0.0184, 0.6684], ["Zr", 0.1833, 0.3442, 0.3925], ["Zr", 0.2696, 0.8706, 0.1101], ["Zr", 0.521, 0.6141, 0.8007], ["O", 0.361, 0.3044, 0.4023], ["O", 0.7956, 0.8042, 0.815], ["O", 0.4507, 0.683, 0.4012], ["O", 0.984, 0.7345, 0.0272], ["O", 0.2359, 0.3866, 0.6724], ["O", 0.0581, 0.9295, 0.4782], ["O", 0.2249, 0.808, 0.9455], ["O", 0.7835, 0.8373, 0.0765], ["O", 0.7659, 0.2809, 0.9582], ["O", 0.317, 0.6855, 0.1425], ["Zr", 0.427, 0.3604, 0.5891], ["Zr", 0.0195, 0.754, 0.4392], ["Sc", 0.6554, 0.9311, 0.7937], ["Zr", 0.1647, 0.2071, 0.6848], ["O", 0.1559, 0.9684, 0.2112], ["O", 0.7914, 0.2851, 0.7319], ["O", 0.3566, 0.1942, 0.6205], ["O", 0.8408, 0.0869, 0.1226], ["O", 0.7629, 0.0082, 0.4395], ["O", 0.8842, 0.7911, 0.5698], ["Zr", 0.6038, 0.5837, 0.3638], ["Zr", 0.1658, 0.975, 0.8667], ["O", 0.2786, 0.5081, 0.4669], ["O", 0.435, 0.8932, 0.1769], ["Zr", 0.5211, 0.3195, 0.3041], ["O", 0.2949, 0.028, 0.0001], ["Zr", 0.4602, 0.5486, 0.0638], ["Zr", 0.0412, 0.4129, 0.1142], ["O", 0.0394, 0.8484, 0.8179], ["O", 0.5204, 0.0061, 0.683], ["O", 0.1633, 0.1878, 0.4962], ["O", 0.5966, 0.9578, 0.9645]]}, "structure_after_r2scan": {"lattice_angstrom": [[11.088, -0.027, 0.007], [-0.027, 10.801, -0.174], [0.007, -0.174, 11.295]], "sites_fractional": [["Sc", 0.6869, 0.1134, 0.0294], ["Zr", 0.7821, 0.6756, 0.6896], ["O", 0.1911, 0.726, 0.4035], ["O", 0.1439, 0.2113, 0.2669], ["O", 0.6013, 0.4502, 0.0106], ["O", 0.9404, 0.6217, 0.7889], ["O", 0.0449, 0.2779, 0.0135], ["Zr", 0.0123, 0.1392, 0.1434], ["O", 0.8899, 0.5309, 0.1004], ["O", 0.4439, 0.4959, 0.2404], ["Sc", 0.8588, 0.7074, 0.1519], ["O", 0.1634, 0.4688, 0.2616], ["Zr", 0.6568, 0.3464, 0.8305], ["O", 0.9538, 0.0823, 0.3128], ["Zr", 0.8113, 0.3164, 0.5653], ["Zr", 0.6004, 0.8296, 0.0968], ["Zr", 0.1275, 0.0411, 0.3587], ["O", 0.4276, 0.6169, 0.6498], ["O", 0.5292, 0.6907, 0.986], ["O", 0.9191, 0.3173, 0.1894], ["Zr", 0.7571, 0.3954, 0.1237], ["O", 0.9299, 0.7136, 0.3071], ["Zr", 0.9312, 0.2189, 0.8743], ["O", 0.6396, 0.9878, 0.213], ["O", 0.5805, 0.1574, 0.3816], ["Zr", 0.4729, 0.0248, 0.2919], ["O", 0.1811, 0.5734, 0.7469], ["O", 0.5117, 0.9387, 0.4569], ["O", 0.6686, 0.2377, 0.1792], ["O", 0.4362, 0.1759, 0.1822], ["O", 0.3451, 0.3709, 0.0223], ["Sc", 0.6083, 0.079, 0.5554], ["O", 0.4884, 0.407, 0.7687], ["Zr", 0.8824, 0.9948, 0.5849], ["O", 0.603, 0.7542, 0.7335], ["Zr", 0.093, 0.6842, 0.8904], ["Zr", 0.3907, 0.189, 0.0009], ["O", 0.3597, 0.5581, 0.8981], ["O", 0.1247, 0.5127, 0.9729], ["O", 0.0374, 0.0393, 0.984], ["O", 0.0268, 0.0993, 0.7683], ["Zr", 0.9029, 0.9031, 0.9374], ["Zr", 0.0148, 0.492, 0.6751], ["O", 0.0685, 0.3468, 0.784], ["O", 0.6713, 0.4552, 0.269], ["O", 0.6862, 0.5343, 0.7875], ["Zr", 0.5093, 0.7835, 0.5729], ["O", 0.6653, 0.701, 0.2191], ["O", 0.6409, 0.2799, 0.6343], ["O", 0.2576, 0.21, 0.8738], ["O", 0.308, 0.9934, 0.3747], ["O", 0.8068, 0.062, 0.8941], ["Zr", 0.2964, 0.6096, 0.3092], ["O", 0.8485, 0.503, 0.5927], ["Zr", 0.7703, 0.1155, 0.2999], ["Zr", 0.2532, 0.6453, 0.5846], ["O", 0.2318, 0.0432, 0.6956], ["O", 0.94, 0.1764, 0.5796], ["O", 0.5525, 0.4359, 0.4604], ["Zr", 0.3414, 0.01, 0.5578], ["O", 0.0736, 0.3661, 0.5401], ["O", 0.6628, 0.6827, 0.5185], ["Zr", 0.2509, 0.4032, 0.8536], ["O", 0.5527, 0.2033, 0.9182], ["O", 0.7833, 0.2732, 0.4022], ["O", 0.3218, 0.8208, 0.5905], ["O", 0.0679, 0.6288, 0.5665], ["O", 0.735, 0.0385, 0.6772], ["Zr", 0.198, 0.337, 0.401], ["Zr", 0.2635, 0.8618, 0.0993], ["Zr", 0.5151, 0.6025, 0.8086], ["O", 0.3722, 0.2981, 0.4016], ["O", 0.7986, 0.8267, 0.807], ["O", 0.446, 0.6881, 0.4043], ["O", 0.9976, 0.7552, 0.0301], ["O", 0.2795, 0.3402, 0.6712], ["O", 0.0464, 0.9373, 0.4862], ["O", 0.2304, 0.8123, 0.9287], ["O", 0.7787, 0.8334, 0.0539], ["O", 0.7762, 0.2869, 0.9704], ["O", 0.3015, 0.6746, 0.1419], ["Zr", 0.4532, 0.348, 0.591], ["Zr", 0.0102, 0.7541, 0.4526], ["Sc", 0.6464, 0.9378, 0.7984], ["Zr", 0.1269, 0.2109, 0.6558], ["O", 0.1377, 0.959, 0.192], ["O", 0.8336, 0.3193, 0.7601], ["O", 0.442, 0.1635, 0.5828], ["O", 0.8427, 0.0806, 0.1231], ["O", 0.7669, 0.0138, 0.4544], ["O", 0.8777, 0.7966, 0.5792], ["Zr", 0.6035, 0.6022, 0.365], ["Zr", 0.1731, 0.9983, 0.8603], ["O", 0.2806, 0.5064, 0.4678], ["O", 0.4303, 0.8866, 0.1676], ["Zr", 0.5324, 0.3204, 0.3037], ["O", 0.2985, 0.0219, 0.0027], ["Zr", 0.4419, 0.5347, 0.0609], ["Zr", 0.0474, 0.4363, 0.1201], ["O", 0.044, 0.8586, 0.8186], ["O", 0.5092, 0.9563, 0.6713], ["O", 0.1952, 0.1576, 0.4944], ["O", 0.5892, 0.9607, 0.9674]]}, "run_times": ["r²SCAN and HSE06 on the channel's crystal in our DFT code (8 atoms): 52 s on 16 vCPUs (AMD EPYC).", "melt, quench and vibrations of the glass with PET-MAD, 6 runs (103 atoms): 1,187 to 2,094 s each on 4 vCPUs (AMD EPYC, Intel Xeon).", "r²SCAN relaxation of the glass in our DFT code, 6 runs (103 atoms): 127 to 1,680 s each on 16 vCPUs (AMD EPYC, Intel Xeon).", "levels of the glass in our DFT code, once with HSE06 and twice with dielectric-dependent PBE0, 6 runs (103 atoms): 206 to 635 s each on 16 vCPUs (AMD EPYC, Intel Xeon).", "melt and quench of the insulator on the channel with PET-MAD, 10 runs (262 atoms): 1,004 to 2,308 s each on 16 vCPUs (AMD EPYC).", "r²SCAN relaxation of the stack in our DFT code, 10 runs (262 atoms): 303 to 997 s each on 16 vCPUs (AMD EPYC, Intel Xeon)."]}